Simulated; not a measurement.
{"formula": "La2NBr2F", "space_group": "Ibam", "property": "point defect", "of": {"defect": "Mg on La's site"}, "method": {"name": "HSE06 supercell at one k-point, with the atoms held where r²SCAN left them after a search in PBEsol, and corrected for its size", "program": "VASP 6.6.1, with our DFT code for the band gap and the permittivities, and pydefect 0.10.1 for the correction", "known_error": "Only two deep acceptors' levels were checked, which were 0.06 and 0.13 eV deeper than measured; it binds localised holes less deeply than our study in r²SCAN, by up to 2 eV in the widest gaps."}, "notes": ["Charges from +1 to −1 were calculated, in a supercell of 60 atoms whose images lie 12.0 Å apart. There, at one mean-value k-point, away from Γ, VASP relaxed eight defect structures with PBEsol, and then, with r²SCAN, the best at each charge that the defect held. A relaxation stops, often at its first step in the second functional, once it is predicted to gain under 4 meV more in the first or 8 meV in the second, and that gain is counted. One that runs out of steps may have up to 50 meV left. The size correction (after Kumagai and Oba) uses a static permittivity of 12.2 to 18.1 by axis.", "This Mg has no valence electron left to give once the defect's charge is −1, so at +1 the further holes are on the host's atoms. Only the nearest neighbours are listed, so longer bonds may be left out.", "The remaining notes are on the crystal's structure and ground state.", "The gap of a halide in r²SCAN is typically 25 to 35% too narrow, by our tests."], "caution": "Some of these results are doubtful; see the notes after them.", "values": {"host_band_gap_eV": 3.76, "stable_charges": [1, -1], "transition_levels": [{"charges": "+1/-1", "above_valence_band_eV": 0.96, "below_conduction_band_eV": 2.8}]}, "structure": {"cell": {"a": 6.016, "b": 14.862, "c": 5.983}, "sites": [["La", "8j", 0.2154, 0.0838, 0], ["N", "4a", 0, 0, 0.25], ["Br", "8j", 0.2323, 0.3193, 0], ["F", "4b", 0.5, 0, 0.25]], "relaxed_in": "r²SCAN", "starting_structure": "a calculated one, made by putting other elements into a structure from the Materials Project or the Crystallography Open Database and relaxing it with the learned potential PET-OMat"}, "ground_state": {"method": "r²SCAN", "program": "our DFT code", "energy_above_hull_meV_per_atom": 0, "magnetic_order": "none"}, "notes_on_the_results": {"notes": ["VASP then ran HSE06 on four of the defect's structures and on the perfect cell, with the atoms held. Those are the states that were stable in r²SCAN or might become so, and the hybrid hasn't tested any other charge. The valence-band top is the perfect cell's highest level, moved by r²SCAN's step from its k-point to the true top, and the gap of 3.8 eV is HSE06's by our DFT code.", "As the Fermi level rises through the gap, the defect's charge goes from +1 to −1. (+1/−1) lies 0.96 eV above the valence-band top and 2.80 eV below the conduction-band bottom. It takes more than one electron at once (negative U), and there the charge 0 lies 0.25 eV higher.", "Counting from the valence-band top, the study from r²SCAN's energies, in the same gap, has (+1/0) at 0.93 eV; (0/−1) at 0.98 eV. That study's energy at a charge of 0 isn't plain r²SCAN's, whose self-interaction tends to spread a carrier. The trapped hole's energy is taken from its orbital, as calculated in the same structure without that carrier.", "At a charge of −1, it has 2 N at 2.08 Å and 2 F at 2.09 Å, where La had 2 N at 2.34 Å, 2 F at 2.59 Å and 3 Br at 3.24 to 3.34 Å (of which 3 Br are now 3.81 to 3.86 Å away), and lies 0.9 Å off the site. At a charge of +1, it has 2 F at 2.01 Å, 2 N at 2.08 Å and 2 Br at 3.39 to 3.47 Å, where La had 2 N at 2.34 Å, 2 F at 2.59 Å and 3 Br at 3.24 to 3.34 Å (of which 1 Br is now 4.08 Å away), and lies 0.6 Å off the site, and two N have formed a bond of 1.63 Å.", "With self-interaction taken out, the study in r²SCAN traps a hole 0.98 eV from the valence-band top, at a charge of 0. Methods can differ by half an eV or more on such a carrier, even on one structure.", "Much of the conduction-band bottom lies on La, whose 4f levels r²SCAN misplaces, so the defect's levels are less sure than usual.", "HSE06 often makes so wide a gap too narrow, by a few tenths of an eV or, in the widest, by over 2 eV, so levels may lie further from one edge or both than is given, and one just inside the true gap may be missed."]}, "run_times": {"this_property": ["Our DFT code, r²SCAN single point (12 atoms, 32 k-points): 9 s on 4 vCPUs (Intel Xeon).", "Our DFT code, HSE06 single point with band energies (12 atoms, 32 k-points, bands at 1 k-point): 82 s on 16 vCPUs (Intel Xeon).", "Our DFT code, r²SCAN single point with band energies (12 atoms, 64 k-points, bands at 4 k-points): 17 s on 4 vCPUs (Intel Xeon).", "Our DFT code, r²SCAN DFPT Γ-point phonons, permittivity and Born charges with their ground state (12 atoms, 32 k-points, further k-points of its own for the field's response): 37 s on 16 vCPUs (Intel Xeon).", "pydefect, finite-size charge corrections, 20 runs: 1 to 4 s each on 4 vCPUs, summing to 42 s.", "Its runs, timed or not, include those on the perfect crystal, and the semilocal search for the defect's structures."]}}